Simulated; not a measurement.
{"formula": "CuHPO3·2H2O", "space_group": "P2_1/c", "property": "effective masses", "method": {"name": "r²SCAN+rVV10 without spin–orbit coupling or phonons, as the bare bands' conductivity masses, averaged over each edge's carriers at 300 K", "program": "The DFT code and BoltzTraP2 26.3.1"}, "notes": ["The layers lie in the bc plane.", "A carrier's mass is the harmonic mean over directions.", "The distance to the next band is the least at one k-point, among the states within 0.1 eV of the edge.", "The moments are held in their order, which a real crystal may have lost at 300 K. Another order, even of nearly the same energy, can halve or double a heavy mass.", "Values are capped at 50 mₑ. A heavier mass is only rough, and the interpolation's noise can make it far too light.", "Coordinates of k are in the reciprocal axes of the conventional cell.", "The remaining notes are on the crystal's structure and ground state.", "r²SCAN binds monovalent Cu in oxides too weakly against divalent Cu and the metal, by about 0.1 eV for each Cu atom in our test against measurement. So it makes Cu₂O unstable against CuO and Cu, though the real one is stable.", "Without a U, the gap in r²SCAN+rVV10 of a compound with moments on an open d shell can be several times too narrow.", "r²SCAN+rVV10 can choose the wrong magnetic order, or give one to a crystal that really has none."], "caution": "Some of these results are doubtful; see the notes after them.", "values": {"electron_mass_mₑ": 22, "electron_masses_by_direction_mₑ": {"along c": 7.8, "along b": "over 50", "normal to the bc plane": "over 50"}, "electron_mass_within_layers_mₑ": 15, "electron_density_of_states_mass_mₑ": 20, "effective_density_of_conduction_states_at_300_K_per_cm3": 2.2e+21, "conduction_bottom_at": "zone-boundary point k = (0, 0.5, 0)", "distance_to_the_next_conduction_band_of_its_spin_eV": 0.0, "hole_mass_mₑ": 21, "hole_masses_by_direction_mₑ": {"at 9° from the normal to the ab plane": 10, "at 9° from a": 26, "along b": "over 50"}, "hole_mass_within_layers_mₑ": 20, "hole_density_of_states_mass_mₑ": 12, "effective_density_of_valence_states_at_300_K_per_cm3": 1e+21, "valence_top_at": "zone-boundary point k = (0, 0.5, 0)", "distance_to_the_next_valence_band_of_its_spin_eV": 0.0}, "structure": {"cell": {"a": 7.062, "b": 7.198, "c": 8.766, "beta": 110.49}, "sites": [["Cu", "4e", 0.2276, 0.0314, 0.0844], ["H", "4e", 0.1275, 0.5541, 0.9271], ["H", "4e", 0.284, 0.2491, 0.3812], ["H", "4e", 0.3607, 0.5549, 0.2553], ["H", "4e", 0.4182, 0.0816, 0.6413], ["H", "4e", 0.5025, 0.1982, 0.01], ["P", "4e", 0.0859, 0.7126, 0.828], ["O", "4e", 0.0996, 0.6631, 0.6631], ["O", "4e", 0.1303, 0.2255, 0.1963], ["O", "4e", 0.2462, 0.6393, 0.4131], ["O", "4e", 0.3616, 0.2274, -0.0012], ["O", "4e", 0.4685, 0.5236, 0.2147]], "relaxed_in": "r²SCAN+rVV10", "starting_structure": "a measured one from the Crystallography Open Database"}, "ground_state": {"method": "r²SCAN+rVV10", "program": "dft", "energy_above_hull_meV_per_atom": 117, "magnetic_order": "antiferromagnetic"}, "notes_on_the_results": {"notes": ["Electrons, whose edge lies at the zone-boundary point k = (0, 0.5, 0): 7.81 mₑ along c, 310 along b and 360 normal to the bc plane, with a harmonic mean of 22.4. Within the layers the mass runs from 7.81 mₑ along c to 310 along b, with a harmonic mean of 15.2, or 13.5 with the heavier counted as 50. Their density-of-states mass, with all bands and valleys, is 19.6 mₑ. At the edge's own wavevector, the next band of its spin lies 0.16 eV higher. Among the states within 0.1 eV of the edge, that vertical distance falls to zero.", "Holes, whose edge lies at the zone-boundary point k = (0, 0.5, 0): 10.5 mₑ at 9° from the normal to the ab plane, 25.9 at 9° from a and 100 along b, with a harmonic mean of 20.9. Within the layers the mass runs from 10.8 mₑ along c to 100 along b, with a harmonic mean of 19.5, or 17.7 with the heavier counted as 50. Their density-of-states mass, with all bands and valleys, is 11.8 mₑ. At the edge's own wavevector, the next band of its spin lies 0.13 eV lower. Among the states within 0.1 eV of the edge, that vertical distance falls to zero.", "The gap of these bands, 1.60 eV, is well under HSE06's, 4.40, but HSE06 can overstate the gaps of such compounds, so either may be the nearer."], "on_the_method": {"known_error": "We have no test on magnets or on bands as narrow as its electrons' and holes', whose masses depend strongly on the functional, and whose real carriers often hop as small polarons."}}, "run_times": {"this_property": ["r²SCAN+rVV10 single point with band energies, 6 runs (48 atoms, 96 k-points, spin-polarised): from 64 s (bands at 1 k-point) to 6.4 min (bands at 320 k-points) on 16 vCPUs (Intel Xeon), summing to 22 min.", "BoltzTraP2, band interpolation and Boltzmann transport (48 atoms, 12 bands, 354 irreducible k-points): 5 s on 4 vCPUs (AMD EPYC).", "Together these used 5.9 vCPU-hours."]}}